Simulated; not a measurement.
{"formula": "SnNbF7", "space_group": "P2_1/m", "property": "relaxed structure and formation energy", "method": {"name": "r²SCAN+rVV10", "program": "dft", "known_error": "On layered crystals in our tests, it missed measured formation enthalpies by 0.08 eV per atom and volumes by 1.9% on average; but in 131 F-rich crystals, r²SCAN+rVV10, mostly without a U, made every volume smaller than the measured one, by 6% on average. Its competing phases and elements may have used one too. Put on one zero, their energies agreed within 0.13 meV per atom in nine of ten, but about one magnetic run in fifty ended in another state."}, "notes": ["The values with spin–orbit coupling rest on a further run, with no atom moved. All the others leave it out.", "The hull is built from a list of measured and predicted phases of these elements, in the same method. Most of those were relaxed by a learned potential and then loosely by DFT, which in a few left the potential's cell as it was.", "In our tests the cohesive energies of 22 transition metals missed by 0.4 eV per atom on average, and a compound carries its elements' errors in proportion.", "A label such as F1 counts that element's sites, in the structure's order.", "The formation energy is relative to grey Sn, bcc Nb and F₂ molecules.", "Our list of phases has no other structure of this formula, so none was compared.", "The gap of a halide in r²SCAN+rVV10 is typically 25 to 35% too narrow, by our tests."], "caution": "Some of these results are doubtful; see the notes after them.", "values": {"formation_energy_eV_per_atom": -3.088, "energy_above_hull_meV_per_atom": 0, "cohesive_energy_eV_per_atom": 4.92, "band_gap_eV": 3.51, "gap_is_direct": false, "least_direct_gap_eV": 3.58, "density_g_per_cm3": 4.81, "volume_Å3_per_atom": 13.22, "magnetic_order": "none", "formation_energy_with_spin_orbit_eV_per_atom": -3.084, "band_gap_with_spin_orbit_eV": 3.5, "least_direct_gap_with_spin_orbit_eV": 3.56, "dimensions_of_bonding": 2, "is_polar": false, "nearest_neighbours_Å": {"Nb–F": 1.87, "Sn–F": 2.19}, "neighbours": {"Sn": "7 F at 2.19 to 2.76 Å [2 more F at 2.96 Å]", "Nb": "7 F at 1.87 to 2.07 Å", "F1 and F2": "1 Nb at 2.03 to 2.07 Å and 1 Sn at 2.19 to 2.23 Å (Nb–F–Sn 147 to 158°)", "F3": "1 Nb at 1.88 Å and 1 Sn at 2.76 Å (Nb–F–Sn 148°)", "F4": "1 Nb at 2.03 Å and 2 Sn at 2.45 and 2.73 Å", "F5": "1 Nb at 1.87 Å"}, "shortest_distances_of_other_pairs_Å": {"Sn–Nb": 3.88}, "lowest_mixture_of_other_formulas": [{"formula": "NbF5", "space_group": "C2/m", "share_of_atoms": 0.667, "formation_energy_eV_per_atom": -3.36, "structure_is_from": "the Materials Project"}, {"formula": "SnF2", "space_group": "Pbcn", "share_of_atoms": 0.333, "formation_energy_eV_per_atom": -2.446, "structure_is_from": "our own calculations"}], "energy_above_that_mixture_meV_per_atom": -33}, "structure": {"cell": {"a": 4.877, "b": 7.264, "c": 6.731, "beta": 93.69}, "sites": [["Sn", "2e", 0.0503, 0.25, 0.1698], ["Nb", "2e", 0.5428, 0.25, 0.7015], ["F", "2e", 0.3773, 0.25, 0.4175], ["F", "2e", 0.404, 0.25, 0.9849], ["F", "2e", 0.8494, 0.25, 0.5447], ["F", "4f", 0.2014, 0.571, 0.1486], ["F", "4f", 0.3193, 0.0399, 0.6942]], "relaxed_in": "r²SCAN+rVV10", "before_relaxation": {"source": "a guess, made by putting other elements into another crystal's structure, and relaxing or resizing it with learned potentials", "space_group": "P2_1/m", "cell": {"a": 4.845, "b": 7.308, "c": 6.897, "beta": 95.45}, "sites": [["Sn", "2e", 0.0456, 0.25, 0.1567], ["Nb", "2e", 0.5381, 0.25, 0.7051], ["F", "2e", 0.3633, 0.25, 0.4307], ["F", "2e", 0.3989, 0.25, 0.9826], ["F", "2e", 0.8426, 0.25, 0.5574], ["F", "4f", 0.194, 0.5757, 0.1375], ["F", "4f", 0.3262, 0.0356, 0.6995]]}}, "notes_on_the_results": {"notes": ["A learned potential took the relaxation's first steps, and DFT finished it. Its relaxation looked for no distortion of lower symmetry, except any that an order of spins or orbitals brings. A separate calculation of its harmonic phonons, in the same method, gave an imaginary mode. That may mean that the crystal would distort at 0 K. These values are for the structure as given.", "Through its 7 F, Sn shares edges with 2 Sn and 1 Nb, and corners with 5 Nb. Through its 7 F, Nb shares an edge with 1 Sn, and corners with 5 Sn.", "The strongest bonds, judged by their lengths, form layers, and the shortest contact between those is Sn–F at 2.73 Å. The longer bonds between the layers would make it count as three-dimensional if all were about 0.1 Å shorter, so calling it layered says little about how firmly the layers hold.", "The SnF₂ in the mixture lies 5 meV per atom below a measured form, which is in space group C2/c (COD 1523455).", "No moments survive from a start with parallel spins.", "The band gap is indirect, from a point near k = (0.17, 0.06, −0.37) to a point near k = (0.38, 0, 0.4). The least direct gap lies at the zone-boundary point k = (0.5, 0, −0.5). Here k is in the reciprocal axes of the conventional cell."]}, "run_times": {"relaxation_and_ground_state": ["The learned potential PET-MAD, first guess at the structure, which DFT may not use (18 atoms): 14 s on 4 vCPUs (AMD EPYC).", "r²SCAN+rVV10 single point (18 atoms, 40 k-points, spin-polarised): 11 s on 16 vCPUs (AMD EPYC).", "r²SCAN+rVV10 single point (18 atoms, 24 k-points): 10 s on 4 vCPUs (AMD EPYC).", "r²SCAN+rVV10 relaxation, 2 runs (18 atoms): 15 s (40 k-points, 9 steps) and 21 s (168 k-points, 2 steps) on 16 vCPUs (AMD EPYC).", "r²SCAN+rVV10 single point with band energies, 2 runs (18 atoms, 40 k-points): 8 s (bands at 39 k-points) and 10 s (bands at 110 k-points) on 16 vCPUs (AMD EPYC).", "r²SCAN+rVV10+SOC single point with band energies (18 atoms, 24 k-points, bands at 15 k-points): 12 s on 16 vCPUs (AMD EPYC).", "Together these used 22 vCPU-minutes."]}}